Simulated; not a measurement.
{"property": "binding energies and charge levels of a defect pair", "host": "rutile SnO₂", "formula": "SnO2", "space_group": "P4_2/mnm", "defect": "F on a site of O next to an interstitial H", "symbol": "F_O–H_i", "method": "The defects' values and the gaps are calculated by DFT, and not measured. The main ones are the hybrid HSE06's, with PBE0's and r²SCAN's beside them where those were obtained. The program is the DFT code, a plane-wave PAW code, at 420 eV, with one mean-value k-point in each supercell. In every functional the cell is held at r²SCAN's lattice, and the host's sites and the distances between them are r²SCAN's. At each charge r²SCAN relaxed many starts in the small cell (sites, bonds made or broken, spins and random moves), and the best of those in the main cell. HSE06 then relaxed the best few at the charges that might be stable, with further starts where a carrier might settle on one atom. PBE0, whose gap is wider, relaxed HSE06's lowest states again. Charged cells have Kumagai and Oba's correction (Phys. Rev. B 89, 195205), by our own code, with the static permittivity. Band edges are the perfect crystal's in the same functional, a hybrid's from a coarse mesh plus r²SCAN's change to a fine one, and they aren't shifted to the measured gap. As a check of the size, r²SCAN's lowest structures were relaxed again in the large cell. There is no spin–orbit coupling, dispersion term or vibrational energy. Each run's spin is collinear and fixed. Open shells with no net spin were tried only on dangling bonds in a covalent crystal, or where some moments had turned over by themselves. Holes on separate anions were mostly tried only with parallel spins, so their net spin is undecided.", "known_error": "Against 60 measured levels of pairs, most of them in Si and none a deep one in an oxide, this method's HSE06 missed by 0.09 eV on average and by at most 0.42, so close levels or spins may be in the wrong order, and 14 of the 60 came out metastable or at or beyond a band's edge. Against 18 measured binding energies HSE06 missed by 0.21 eV on average and by at most 0.74, nearly always binding too strongly. Other functionals' values weren't checked against measurements. Levels in wide-gap oxides and nitrides are probably less sure, since they move with the share of exact exchange. The large cell moved about 95% of r²SCAN's levels and bindings by 0.09 eV or less, though it tends to move a layered host's further. Searching 61 defects again, with three times the random moves, found a lower state in HSE06 for 5 of them, by 0.2 to 0.5 eV, and at 7 of 183 stable charges.", "definitions": "The two parts are nearest neighbours of their kinds of site, and an interstitial lies beside its partner or on an atom beside it. A binding energy is the separate parts' energy less the pair's, so it's positive where they attract. At a fixed charge the parts share it in the cheapest way that their counted states allow, which may leave a hole (h⁺) or an electron (e⁻) to the crystal. At a given Fermi level each has its own stable charge, and electrons come and go at that level. A neutral defect is the lowest of its neutral state and its charged ones with their carriers given to the crystal, at the band's edge or self-trapped. Each charge has the lowest sites, shape and spin that were found for it, so a level may join states on unlike sites. Levels are thermodynamic. Stable charges, structures and unlabelled values are HSE06's. A level at or just beyond an edge is of a localised state, and may lie inside the real gap, above all where HSE06's is too narrow. Another functional's values are for the same charges, from its own valence band, and may lie outside its own gap. They're left out where no such state was obtained in it, or its lowest isn't counted. A state isn't counted if a carrier has over 30% of its weight spread on the far half of the atoms, so shallow, hydrogen-like levels are missing, and such a donor or acceptor shows as charged across the gap. Nor is one in which the host breaks down at an extreme charge, by joining its anions with more holes than the parts bring or by further atoms leaving their sites, though most that have a milder charge's shape do count, as do most pairs with v_O at +2. Such states weren't searched in full. A state's energy is its cell's less the perfect cell's, with its electrons exchanged at the valence band's top and no reservoir for its atoms. Its nearest atoms are in Å from its middle. An atom's moment is the spin in its share of the cell, which can be a neighbour's dangling bond's. A small v is a vacancy.", "notes_with_values_in_HSE06_unless_they_name_another_method": [], "band_gap_eV": {"HSE06": 2.84, "PBE0": 3.55, "r2SCAN": 1.77}, "binding_energies": {"at_fixed_charge": [{"reaction": "F_O(+1) + H_i(+1) → F_O–H_i(+2)", "binding_eV": {"HSE06": -0.33, "PBE0": -0.34, "r2SCAN": -0.33, "r2SCAN_in_the_large_cell": -0.32}}], "by_fermi_level_in_HSE06": [{"fermi_level": "the valence band's top", "reaction": "F_O(+1) + H_i(+1) → F_O–H_i(+2)", "binding_eV": {"HSE06": -0.33}}, {"fermi_level": "mid-gap", "reaction": "F_O(+1) + H_i(+1) → F_O–H_i(+2)", "binding_eV": {"HSE06": -0.33}}, {"fermi_level": "the conduction band's bottom", "reaction": "F_O(+1) + H_i(+1) → F_O–H_i(+2)", "binding_eV": {"HSE06": -0.33}}], "between_neutral_defects_in_HSE06": {"binding_eV": {"HSE06": -0.33}, "with_their_carriers_in_the_crystal": ["F_O–H_i(+2)", "F_O(+1)", "H_i(+1)"]}}, "stable_charges_in_HSE06": [2], "charge_transition_levels": [], "parts_alone": {"F_O": {"stable_charges_in_HSE06": [1], "charge_transition_levels": []}, "H_i": {"stable_charges_in_HSE06": [1], "charge_transition_levels": []}}, "states": [{"method": "HSE06", "charge": 2, "stable_for_fermi_levels_eV": [0.0, 2.84], "net_spin_μB": 0, "structure": "One F lies on a 3-fold site of O, with 3 Sn at 2.20 to 2.23 Å, 1 H at 2.49 Å and 4 O at 2.58 to 2.85 Å. One H lies between the sites, with 1 O at 0.98 Å. Those two atoms are 2.49 Å apart.", "energy_eV": {"HSE06": -262.161}, "of_which_Kumagai_Oba_correction_eV": 0.643, "nearest_atoms": ["F -0.71 -0.65 0.79", "H 0.71 0.65 -0.79", "O 1.46 0.03 -0.77", "O -1.10 1.67 -0.76", "Sn 0.33 -1.61 2.48", "Sn -2.24 0.95 0.81", "Sn 0.25 -1.77 -0.88", "O 1.17 2.29 -2.37", "O 1.18 2.30 0.79", "O -0.66 -0.67 -2.35", "O 1.17 -2.42 0.79", "Sn 2.70 0.91 0.86", "Sn 2.69 0.92 -2.46", "Sn 0.25 3.29 -0.79", "O -3.03 -0.09 -0.77", "O -1.18 -2.98 2.38", "O -3.03 -0.09 2.38"], "next_state_found": {"method": "HSE06", "higher_by_eV": {"HSE06": 0.04}, "net_spin_μB": 0, "structure": "One F lies on a 3-fold site of O, with 3 Sn at 2.19 to 2.25 Å, 1 H at 2.29 Å and 3 O at 2.62 to 2.82 Å. One H lies between the sites, with 1 O at 0.98 Å. Those two atoms are 2.29 Å apart."}}], "search": {"charges_tried": [0, 1, 2], "r2SCAN_relaxations_in_the_small_cell": 198, "r2SCAN_relaxations_in_the_main_cell": 11, "HSE06_relaxations": 3}, "host_crystal": {"lattice": "relaxed in r²SCAN", "primitive_cell_Å": ["0.0000 0.0000 3.2003", "4.7600 0.0000 0.0000", "0.0000 4.7600 0.0000"], "atoms_Å": ["Sn 0.0000 0.0000 0.0000", "Sn 2.3800 2.3800 1.6002", "O 1.4560 1.4560 0.0000", "O 3.3040 3.3040 0.0000", "O 0.9240 3.8361 1.6002", "O 3.8361 0.9240 1.6002"], "static_permittivity_in_r2SCAN_xx_yy_zz": [11.9, 11.9, 9.6], "supercells": {"small": {"atoms": 72, "nearest_image_Å": 9.6}, "main": {"atoms": 120, "nearest_image_Å": 12.4, "matrix": [[-2, 2, -1], [2, -1, -2], [-2, -2, 1]], "k_point": [0.188, -0.23, 0.25]}, "large": {"atoms": 288, "nearest_image_Å": 16.5}}}, "run_times": ["search of many r²SCAN relaxations, four at a time, in the small cell, 7 runs (72 to 73 atoms): 299 to 961 s each on 16 vCPUs (AMD EPYC).", "r²SCAN relaxation, in the main cell, 12 runs: 38 to 256 s each on 8 vCPUs (AMD EPYC).", "HSE06 band edges, in the primitive cell (6 atoms): 9 s on 32 vCPUs (AMD EPYC).", "r²SCAN band edges, in the primitive cell, 2 runs (6 atoms): 8 s each on 32 vCPUs (AMD EPYC).", "HSE06 relaxation, in the main cell, 4 runs: 6 s each on one H100.", "r²SCAN relaxation, in the large cell, 2 runs: 4 to 6 s each on one H100.", "PBE0 relaxation, in the main cell, 2 runs: 5 to 6 s each on one H100.", "PBE0 band edges, in the primitive cell (6 atoms): 8 s on 32 vCPUs (AMD EPYC)."]}